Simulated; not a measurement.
{"formula": "Al2HfO5", "space_group": "Cmcm", "property": "Bader charges", "method": {"name": "r²SCAN, with Bader's analysis of the density", "program": "our DFT code", "known_error": "In our tests on over 100 crystals, our DFT code's and VASP's mean charges of an element differed by 0.01 e in the median, and by about 0.3 e at most, in perchlorates, where our DFT code's match a calculation with all the electrons."}, "notes": ["Sites are numbered by element in the order of the structure's list, and are given only where an element's atoms differ by 0.05 e or more.", "A Bader charge is not an oxidation state: in a salt it's usually smaller, and in an alloy it also counts how the atoms share the space.", "Our own script averages the atoms' charges, and gives any maximum of the density on a bond between two like atoms of a non-metal or metalloid to those atoms.", "The values leave out spin–orbit coupling.", "The remaining notes are on the crystal's structure and ground state.", "The gap in r²SCAN is typically 20 to 30% too narrow, by our tests."], "values": {"mean_charges_e": {"Al": 2.59, "Hf": 2.69, "O": -1.57}, "charges_of_unlike_sites_e": {"O1": -1.45, "O2": -1.55, "O3": -1.66}, "mean_basin_volumes_Å3": {"Al": 3.3, "Hf": 10.4, "O": 14.3}}, "structure": {"cell": {"a": 3.634, "b": 9.515, "c": 10.216}, "sites": [["Al", "8f", 0, 0.1368, 0.0474], ["Hf", "4c", 0, 0.8119, 0.25], ["O", "4c", 0, 0.2224, 0.25], ["O", "8f", 0, 0.0403, 0.6127], ["O", "8f", 0, 0.3102, 0.5618]], "relaxed_in": "r²SCAN", "starting_structure": "a calculated one from the Materials Project"}, "ground_state": {"method": "r²SCAN", "program": "our DFT code", "energy_above_hull_meV_per_atom": 96, "magnetic_order": "none"}, "run_times": {"this_property": ["Our DFT code, r²SCAN single point with Bader charges (16 atoms, 240 k-points): 19 s on 4 vCPUs (AMD EPYC)."]}}